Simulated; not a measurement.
{"formula": "CuPdRhS4", "space_group": "Imma", "property": "surface energy and work function", "of": {"face": "(1 0 1)", "termination": "half a plane of Rh, with Cu at 0.73 Å beneath it as cut"}, "method": {"name": "r²SCAN on a slab", "program": "dft", "known_error": "In our r²SCAN tests, work functions were 0.2 eV too low on average and up to 0.7 (37 faces of 16 crystals), and five elements' mean surface energies within 21% of measurement; compounds' are untested."}, "notes": ["The surface stress is rough: in our test on one face of a metal, it went from 0.8 to 1.9 N/m with the mesh and the thickness.", "The cut leaves half of one plane on each side, and a face that ends in a whole plane can have very different values.", "The cut breaks 7.1 Rh–S (2.37 Å) and 4.7 Cu–S (2.29 Å) bonds per nm², for the two new faces together.", "The slab is bare and stoichiometric. A learned potential (PET-OMat) chose its cut and starting positions, from which r²SCAN relaxed it. A reconstruction may have been missed, and no other thickness was tried.", "The remaining notes are on the crystal's structure and ground state.", "r²SCAN puts Cu's and Ag's filled d levels too high, so such a compound's gap is typically 0.6 to 1.1 eV too narrow, and can close."], "values": {"surface_energy_J_per_m2": 0.92, "work_function_eV": 4.95, "tensile_surface_stress_averaged_over_directions_N_per_m": -0.2, "outer_atoms_move_out_from_slab_middle_A": {"Rh": -0.23}}, "structure": {"cell": {"a": 6.974, "b": 7.003, "c": 9.859}, "sites": [["Cu", "4e", 0, 0.25, 0.6275], ["Pd", "4a", 0, 0, 0], ["Rh", "4c", 0.25, 0.25, 0.25], ["S", "8h", 0, 0.0212, 0.2428], ["S", "8i", 0.2347, 0.25, 0.01]], "relaxed_in": "r²SCAN", "starting_structure": "a calculated one from the Alexandria database", "slab": {"atoms": 56, "thickness_A": 11.4, "surface_cell": {"a": 6.98, "b": 12.12, "gamma": 90.2}}}, "ground_state": {"method": "r²SCAN", "program": "dft", "energy_above_hull_meV_per_atom": 0, "magnetic_order": "none"}, "notes_on_the_results": {"notes": ["Another cut of this face gives 0.98 J/m², as the mean of its two sides."]}, "run_times": {"this_property": ["The learned potential PET-OMat, first guess at the structure, which DFT may not use (14 atoms): 9 s on 4 vCPUs (AMD EPYC).", "The learned potential PET-OMat, screening and relaxations of candidate slabs, 3 runs (at most 128 atoms): from 2.4 min (1 face) to 12 min (12 faces) on 16 vCPUs (AMD EPYC), summing to 17 min.", "r²SCAN relaxation in a fixed cell, 6 runs (cell with vacuum): from 62 s (56 atoms, 18 k-points, 5 steps) to 9.8 min (84 atoms, 18 k-points, 6 steps) on 16 vCPUs, summing to 16 min.", "r²SCAN single point, 12 runs: from 41 s (14 atoms, 768 k-points) to 9.3 min (84 atoms, 32 k-points, cell with vacuum) on 16 vCPUs (Intel Xeon), summing to 29 min.", "Together these used 17 vCPU-hours.", "These runs were for 6 cuts of its faces together."]}}